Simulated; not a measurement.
{"defect": "a vacancy of Ti", "place": "in the electrode's outer plane at interface 1", "stack": "monoclinic HfO₂(010) between TiN(001) electrodes with 3.7 more O per nm²", "series": ["The electrode's outermost Ti site at interface 1, in a stack of monoclinic HfO₂(010) between TiN(001) electrodes with 3.7 more O per nm², by what takes it", "A vacancy of Ti, in a stack of monoclinic HfO₂(010) between TiN(001) electrodes with 3.7 more O per nm², by its depth"], "model": "The clean cell has 296 atoms and an area of 107 Å², with sides of 10.6 and 10.7 Å. It repeats the electrode and the oxide with no vacuum, so it's a shorted capacitor with two interfaces, whose outer planes of metal are 21.8 Å apart. The electrode is 5 atomic planes of rock-salt TiN(001). It's strained by +2.5% and −3.0% in the plane, to fit the oxide, which has r²SCAN's lattice. The oxide has 4 O atoms beyond its formula for each interface. From interface 1 to 2, its planes of 8 cations have 12, 16, 16, 16, 16, 16, 16 and 12 O atoms before, between and after them. The learned potential PET-MAD annealed its faces from 2200 K, with springs that kept the electrode whole and the layers from mixing. r²SCAN took the lowest of 3 such stacks, tried 14 local disturbances on it (none of the last round lowered it by over 0.06 eV), and relaxed its atoms and period. It is one model, and a real interface has many structures. ", "method": "Plane-wave PAW DFT, with waves that fade out about a cutoff of 510 eV and end at 561, a shifted 2×2×1 k-mesh and 0.2 eV of Gaussian smearing, extrapolated to none. The meta-GGA r²SCAN relaxed all the atoms. The screened hybrid HSE06, the meta-GGA LAK and the GGA PBEsol are single points on its structures. Each functional's last run had a search for lower electronic states, and a free spin unless a note says otherwise. A hybrid gives the oxide the widest gap of these, and is the least suited to the metal. The learned potential PET-MAD relaxed 27 starts at this site. r²SCAN relaxed 3 of the resulting forms. Before r²SCAN's lowest form was chosen, another learned potential relaxed 64 distortions of the best so far, and r²SCAN relaxed 1 of the new forms that it gave. The lattice is the clean stack's. Every formation energy includes r²SCAN's step to a 4×4×1 mesh, which is −0.20 eV. The oxide's band edges are its bulk's in the same functional, lined up by the potential at its inner atoms. The cell is neutral, so any charge on the defect comes from the electrodes, whose Fermi level sets it. Every value is for this cell's 9.4 × 10¹³ defects per cm², with no correction to a lone defect. Inside the oxide that density favours smaller charges, lowers a positive defect's levels and raises a negative one's. No value has vibrations or temperature.", "known_errors": "Against 10 measured barriers for electrons, in stacks with stoichiometric interfaces, HSE06 was 1.34 eV off on average (42% of their size), mostly too low. That failed our check, as it did no better between like cases than predicting no change. Against 8 measured barriers for electrons, in stacks with oxidised interfaces, HSE06 was 0.80 eV off on average (25% of their size), mostly too low. That failed our check, as it did no better between like cases than predicting no change. A defect's shift of the barrier had the measured sign in 9 of 9 cases in HSE06, as a median over sites, though 7 of those medians were under 0.1 eV. No formation energy or size of a shift was checked. Where this model's barriers differ from a real gate's, a defect inside the oxide can take another charge there, and its energy differs by about its charge times that. In r²SCAN, doubling the cell's area (at one k-point) lowered the formation energies of charged defects inside the oxide by 0.07 to 0.21 eV in HfO₂ (four cases, averaging 3.5% of their mean size) and by 0.4 to 0.5 eV in SiO₂ (three, 23%). It moved two in amorphous Al₂O₃ by −0.1 and +0.7 eV, the second of which had rebuilt the small cell's glass, and two at an interface by up to 0.06 eV. A harder search, from other random starts, agreed within 0.02 eV in 22 of 23 sampled cases, and lowered one O vacancy in a glass by 1.4 eV (23%). Both used only PET-MAD. Further starts from another learned potential lowered 5 of 50 cases by over 0.1 eV, by a median of 0.4 eV (19%) and up to 4.8, and the method says whether this case had those. No search annealed, so a lower form can still be missed, above all in a glass.", "conventions": "A formation energy exchanges atoms with hcp Ti. A solid element has its r²SCAN structure and no spin, and a hybrid's energy for a metal is a doubtful zero. Edges and peaks count from the Fermi level, and the near atoms' places from the defect, with z rising through the oxide from interface 1 to 2. The barrier runs from the Fermi level to the oxide's conduction edge. The bands' shift fades towards a far electrode because the two are shorted. The barrier's shift follows that of the bands back to the nearer interface, and a positive one raises the electrode's effective work function.", "the_site_in_the_clean_stack_in_r²SCAN": [{"atom": "Ti118", "bonds_angstrom": ["O 1.98", "N 2.06", "N 2.08", "N 2.12", "N 2.15", "N 2.19"], "bader_charge": 2.02}], "formation_energy_eV": {"HSE06": 4.3, "LAK": 3.68, "r²SCAN": 4.43, "PBEsol": 5.01}, "electron_barrier_of_the_clean_interface_eV": {"HSE06": 1.96, "LAK": 1.81, "r²SCAN": 1.71, "PBEsol": 1.47}, "shift_of_that_barrier_eV": {"HSE06": -0.02, "LAK": -0.03, "r²SCAN": -0.03, "PBEsol": -0.03}, "agreement_of_the_functionals": {"formation_energy": "the same sign in all, with a spread of 1.33 eV, or 31% of its mean size", "shift_of_the_barrier": "within 0.02 eV of zero in some, with a spread of 0.01 eV"}, "relaxed_structure": {"r²SCAN": {"bonds_angstrom": {"O123": {"Ti111": 1.87, "Hf130": 2.07, "Hf135": 2.27}, "N102": {"Ti87": 1.96, "Ti113": 1.98, "Ti105": 2.12, "Ti114": 2.15}, "N106": {"Ti111": 1.86, "Ti91": 2.02, "Ti110": 2.04, "Ti105": 2.12}, "N107": {"Ti111": 1.86, "Ti92": 2.03, "Ti119": 2.06, "Ti112": 2.11}, "N88": {"Ti87": 2.04, "Ti92": 2.06, "Ti95": 2.08, "Ti70": 2.09, "Ti91": 2.1}, "N116": {"Ti119": 1.98, "Ti114": 2.03, "Ti115": 2.13, "Ti95": 2.14, "Hf130": 2.71}}, "distances_across_the_vacancy_angstrom": {"O123–N102": {"now": 3.08, "clean": 2.76}, "N102–N88": {"now": 3.03, "clean": 2.88}, "N102–N116": {"now": 3.04, "clean": 2.9}, "N106–N107": {"now": 3.14, "clean": 2.91}, "O123–N106": {"now": 2.9, "clean": 2.91}, "N107–N88": {"now": 3.0, "clean": 2.91}}, "new_bonds_between_host_atoms_angstrom": {"Ti111–O123": 1.87}, "broken_bonds_angstrom": {"N79–Ti111": 3.43, "N99–Ti111": 3.59, "N100–Ti111": 3.54, "Hf130–O149": 3.2}, "largest_move_of_a_host_atom_angstrom": {"within 5 Å": 1.64, "beyond": 0.42}, "near_atoms_angstrom": {"Ti111": [-1.0, 1.27, 0.84], "O123": [0.06, 0.29, 2.02], "N102": [2.08, -0.5, -0.18], "N107": [-2.18, 0.23, -0.15], "N106": [0.28, 2.18, -0.17], "N88": [-0.07, -0.07, -2.27], "N116": [-0.38, -2.29, -0.03], "Ti105": [2.31, 1.6, 0.02], "Ti87": [1.93, -0.46, -2.13], "Ti119": [-2.31, -1.83, 0.0], "Ti91": [0.18, 2.01, -2.18], "Ti92": [-2.08, 0.37, -2.17], "Ti95": [-0.38, -2.12, -2.17], "Ti114": [1.63, -2.6, -0.04], "Hf130": [-0.3, -1.66, 2.6], "N75": [2.28, 1.61, -2.15], "O292": [-2.24, -1.96, 1.98], "Hf135": [1.67, 1.0, 3.46], "Ti113": [3.99, -0.89, 0.09], "Ti110": [0.37, 4.2, 0.09], "Ti112": [-4.2, 0.83, 0.01], "Ti70": [-0.07, -0.07, -4.36], "Ti115": [-0.7, -4.39, 0.01]}}}, "other_minima_without_the_electronic_search": {"r²SCAN": [{"eV_higher": 0.04}]}, "electrons": {"HSE06": {"oxide_edges_nearest_the_defect_in_the_clean_stack_eV": {"valence": -3.72, "conduction": 1.96}, "bader_charges": {"O123": -1.34, "N102": -1.59, "N106": -1.63, "N107": -1.63, "N88": -1.74, "N116": -1.67}, "their_changes_from_the_clean_stack": {"O123": 0.0, "N102": 0.1, "N106": 0.09, "N107": 0.09, "N88": 0.12, "N116": 0.08}, "spin_on_the_near_atoms_muB": 0.0, "shift_of_the_oxide's_bands_eV_by_distance_from_that_interface": {"4 Å": -0.04, "8 Å": 0.01, "11 Å": 0.03, "14 Å": 0.03, "17 Å": 0.05}}, "LAK": {"oxide_edges_nearest_the_defect_in_the_clean_stack_eV": {"valence": -2.99, "conduction": 1.81}, "bader_charges": {"O123": -1.34, "N102": -1.6, "N106": -1.63, "N107": -1.63, "N88": -1.76, "N116": -1.69}, "their_changes_from_the_clean_stack": {"O123": 0.0, "N102": 0.11, "N106": 0.1, "N107": 0.1, "N88": 0.12, "N116": 0.08}, "spin_on_the_near_atoms_muB": 0.0, "shift_of_the_oxide's_bands_eV_by_distance_from_that_interface": {"4 Å": -0.05, "8 Å": -0.01, "11 Å": 0.01, "14 Å": 0.02, "17 Å": 0.03}}, "r²SCAN": {"oxide_edges_nearest_the_defect_in_the_clean_stack_eV": {"valence": -2.87, "conduction": 1.71}, "bader_charges": {"O123": -1.32, "N102": -1.55, "N106": -1.58, "N107": -1.59, "N88": -1.69, "N116": -1.63}, "their_changes_from_the_clean_stack": {"O123": 0.0, "N102": 0.1, "N106": 0.09, "N107": 0.09, "N88": 0.12, "N116": 0.08}, "spin_on_the_near_atoms_muB": 0.0, "shift_of_the_oxide's_bands_eV_by_distance_from_that_interface": {"4 Å": -0.03, "8 Å": 0.0, "11 Å": 0.01, "14 Å": 0.02, "17 Å": 0.03}}, "PBEsol": {"oxide_edges_nearest_the_defect_in_the_clean_stack_eV": {"valence": -2.5, "conduction": 1.47}, "bader_charges": {"O123": -1.26, "N102": -1.46, "N106": -1.5, "N107": -1.5, "N88": -1.6, "N116": -1.54}, "their_changes_from_the_clean_stack": {"O123": 0.0, "N102": 0.1, "N106": 0.08, "N107": 0.08, "N88": 0.11, "N116": 0.07}, "spin_on_the_near_atoms_muB": 0.0, "shift_of_the_oxide's_bands_eV_by_distance_from_that_interface": {"4 Å": -0.03, "8 Å": 0.0, "11 Å": 0.01, "14 Å": 0.02, "17 Å": 0.02}}}, "run_times": ["search of the defect's forms with the learned potential PET-MAD (295 atoms): 332 s on 16 vCPUs (Intel Xeon).", "relaxation with r²SCAN, 6 runs (295 to 296 atoms): 136 to 2,042 s each on 16 vCPUs (AMD EPYC, Intel Xeon).", "single point with r²SCAN, 4 runs (295 to 296 atoms): 256 to 876 s each on 32 vCPUs (AMD EPYC).", "relaxations with a learned potential, and not DFT (295 atoms): 14 s on one shared H100.", "single point with HSE06 (296 atoms): 221 s on one H100.", "single point with HSE06 (295 atoms): 260 s on one H200.", "single point with LAK, 2 runs (295 to 296 atoms): 731 to 1,606 s each on 32 vCPUs (AMD EPYC, Intel Xeon).", "single point with PBEsol, 2 runs (295 to 296 atoms): 474 to 728 s each on 32 vCPUs (AMD EPYC, Intel Xeon)."]}